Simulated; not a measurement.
{"subject": "Segregation of Si in place of Al to the coincidence interface of Al-terminated θ-CuAl2(001) with TiN(001)", "series": ["Guests in place of Al at the coincidence interface of Al-terminated θ-CuAl2(001) with TiN(001), in which the guest changes", "Si in place of Al at the interfaces of CuAl2 (θ phase), in which the other material or the faces that meet changes"], "method": "Plane-wave PAW r²SCAN, at a cutoff of 510 eV, with no spin–orbit coupling, zero-point energy or entropy. The periodic cell has 136 sites and one guest for every 0.72 nm² of the interface, 8.5 Å from its images. Its size is fixed, and its second interface, whose atoms are held, is 15.1 Å away across the CuAl2. The learned potential PET-MAD proposed forms at the interface from 18 starts. r²SCAN relaxed 3 of those forms, mostly the likeliest to be lowest. The perfect crystal, in a cell of 96 sites, was searched likewise. Throughout, the perfect crystal included, the guest replaces one Al atom. It may prefer another sort of site, which isn't compared here. A guest beside a vacancy wasn't tried, and a large one may lie lower there. Nor was it tried on the sites of the TiN or inside that, where it may lie lower. Relaxations ran to 0.015 eV/Å, looser than the program's default, on 5 k-points with a Gaussian smearing of 0.25 eV. Each energy is a single point on 35 k-points, at a smearing of 0.15 eV, with a search for lower electronic states, extrapolated to no smearing. In those the program solves a few k-points and interpolates to the rest, which isn't its default, and the search's trials take a coarser mesh. The other cells' meshes are about as dense. The other methods are such single points on r²SCAN's lowest structures, scaled to their own volume of CuAl2: PBEsol (480 eV, lengths × 1.0011) and RPBE (480 eV, lengths × 1.0199). Neighbours are an element's atoms up to 1.25 times as far as its nearest. A Bader charge is left out where the program warned that the basins are ill-defined. A segregation energy is a form's energy less that of the guest's lowest form in the perfect crystal, so a negative one means that the interface binds it. Whether the guest would dissolve or precipitate isn't tested.", "known_errors": "In our tests on 6 cases at interfaces, twice the area moved the lowest segregation energy by 0.04 eV on average (8% of the mean size, and at most 0.11 eV), and the change in the work of separation by 0.07 eV on average (8% of the mean size, and at most 0.18 eV). Harder searches on other potentials found a form over 0.05 eV lower, in the bulk or at the interface, in none of 20 random cases, and on the faces in 4 of 20. None of those tests had a compound wire or SiO2. ", "lab_check": "Too few measurements could be compared to pass or fail our segregation energies at interfaces. Against the only one, a loosely measured enthalpy at Al's interface with Al₂O₃, r²SCAN bound the guest too weakly, by 57% of the measured size.", "clean_interface": {"method": "r²SCAN", "surface_cells_of_wire_and_partner": [1, 4], "angle_between_their_shortest_lattice_vectors_deg": 0.0, "wire_strain_percent": 0, "partner_principal_strains_percent": [0.3, 0.3], "wire_thickness_A": 15.1, "partner_thickness_A": 8.5, "wire_atoms_in_a_full_layer": 12, "wire_atoms_added_at_the_interface": 0, "wires_outer_layers": [{"atoms": 8, "spacing_from_the_partners_first_layer_A": 2.02}, {"atoms": 4, "spacing_from_the_partners_first_layer_A": 3.23}], "pairs_across_the_interface": {"Al-N": {"shortest_A": 1.96, "within_2.3_A": {"pairs_per_nm2": 11.1, "mean_A": 1.96}}, "Al-Ti": {"shortest_A": 2.92, "within_3.37_A": {"pairs_per_nm2": 44.4, "mean_A": 2.97}}, "Cu-N": {"shortest_A": 3.82}, "Cu-Ti": {"shortest_A": 3.28, "within_3.5_A": {"pairs_per_nm2": 5.6, "mean_A": 3.28}}}, "work_of_separation_J_m2": 1.68, "work_of_adhesion_against_a_perfect_face_J_m2": 1.68, "work_of_parting_one_layer_within_the_wire_J_m2": 2.53, "found_by": "learned potentials' searches over translations and the number of the wire's formula units, with the lowest forms relaxed in r²SCAN. The orientation and termination were chosen, and the interface was kept sharp."}, "in_the_perfect_crystal": [{"form": "in place of Al", "r²SCAN": {"site_without_the_guest": {"neighbours": "4 Cu at a mean 2.56 Å and 11 Al at a mean 3.04 Å", "Voronoi_volume_A3": 15.6}, "guest_to_neighbours_A": {"Cu": [2.51, 2.51, 2.51, 2.52], "Al": [2.57, 2.82, 2.82, 3.11, 3.11, 3.11, 3.11]}, "guest_Voronoi_volume_A3": 15.1, "largest_move_of_the_host_A": 0.14, "guest_Bader_charge_e": -0.69}}], "at_the_interface": [{"form": "in place of Al, 1.7 Å from the plane", "such_places_per_nm2": 11.11, "r²SCAN": {"site_without_the_guest": {"neighbours": "1 N at a mean 1.96 Å and 2 Cu at a mean 2.44 Å", "Voronoi_volume_A3": 15.6}, "guest_off_that_site_A": 1.38, "guest_to_neighbours_A": {"Cu": [2.46, 2.47], "Al": [2.55, 2.55, 2.7, 2.75, 2.75], "Ti": [2.8], "N": [3.0, 3.47, 3.47]}, "guest_Voronoi_volume_A3": 15.7, "largest_move_of_the_host_A": 0.35, "segregation_energy_eV": -0.01}}], "lowest_form": {"segregation_energy_eV": {"r²SCAN": -0.01, "PBEsol": 0.21, "RPBE": 0.05}, "agreement": "In PBEsol the guest prefers the bulk. In r²SCAN and RPBE the value is within 0.05 eV of zero. They span 0.22 eV, or 105% of the largest."}, "cohesion": {"method": "The cell is parted between its two materials by 13 Å of vacuum, with a dipole correction, and relaxed. The change in the work of separation is the guest's energy on the faces less that in its lowest form at the interface (Rice and Wang's measure), so a positive one strengthens it and a negative one embrittles it. This is ideal brittle parting, with no plasticity, and it matters only as far as the guest gathers there. r²SCAN relaxed 3 of the potential's forms on the faces. The two materials stay joined at the cell's second interface.", "lab_check": "This sort missed its lab check, of the sign of a guest's effect on adhesion. With the guest in the lowest form that counted on either face, r²SCAN (in some cases r²SCAN+rVV10) had the right sign in 12 of 13 cases where it lowers a measured adhesion, and in 6 of 11 where it raises one (3 of 11 before we found values on oxides' faces unsound, and stopped counting them). With the guest kept on the wire's face those were 9 of 13 and 9 of 11. Most of the measurements are loose, and a bare face can be far more reactive than a real one.", "with_the_guest_on_the_face_of_the_wire": {"form": "in place of Al, 0.3 Å beneath the outermost plane of the face of CuAl2", "r²SCAN": {"site_without_the_guest": {"neighbours": "2 Cu at a mean 2.46 Å and 8 Al at a mean 3.01 Å"}, "guest_off_that_site_A": 0.34, "guest_to_neighbours_A": {"Cu": [2.39, 2.39], "Al": [2.49, 2.68, 2.68, 2.68]}, "largest_move_of_the_host_A": 0.1, "change_in_work_function_eV": -0.01, "segregation_energy_eV": -0.21}, "change_in_work_of_separation_eV_per_guest": {"r²SCAN": -0.2, "PBEsol": -0.32, "RPBE": -0.23}, "at_this_coverage": {"r²SCAN": {"J_m2": -0.04, "percent_of_the_clean_work": -2.6}}, "agreement": "The methods agree on the sign. In r²SCAN, PBEsol and RPBE it lowers the work of separation of the interface. They span 0.12 eV, or 38% of the largest."}, "with_the_guest_on_the_face_of_the_other_material": {"form": "1.7 Å beyond the outermost plane of the face of TiN, with one Al site left empty on the other face", "r²SCAN": {"site_without_the_guest": {"neighbours": "2 Cu at a mean 2.46 Å and 8 Al at a mean 3.01 Å"}, "guest_to_neighbours_A": {"N": [1.79]}, "largest_move_of_the_host_A": 0.3, "guest_Bader_charge_e": 0.13, "change_in_work_function_eV": 0.99, "segregation_energy_eV": 0.97}, "change_in_work_of_separation_eV_per_guest": {"r²SCAN": 0.98, "PBEsol": 1.05, "RPBE": 0.93}, "at_this_coverage": {"r²SCAN": {"J_m2": 0.22, "percent_of_the_clean_work": 13.0}}, "agreement": "The methods agree on the sign. In r²SCAN, PBEsol and RPBE it raises the work of this parting, which isn't the easiest. They span 0.12 eV, or 11% of the largest."}}, "structure": {"about": "The lowest form at the interface, relaxed in r²SCAN, in Å, from the guest outwards. The interface is normal to z.", "cell": [[6.001, 6.001, 0.0], [-6.001, 6.001, 0.0], [0.0, 0.0, 23.593]], "atoms": "Si 0.00 0.00 0.00; Cu 2.34 0.61 -0.47; Cu -0.61 -2.34 -0.47; Al -1.64 -0.33 -1.93; Al 0.32 1.64 -1.93; Al 1.44 -1.44 -1.78; Al 1.14 2.42 0.63; Al -2.43 -1.14 0.63; Ti -0.55 0.55 2.69; N 0.90 -0.90 2.72; Al -2.21 2.20 0.69; N 0.89 2.12 2.60; N -2.12 -0.89 2.60; Ti 2.32 0.57 2.75; Ti -0.57 -2.32 2.75; Cu -0.64 3.65 -0.51; Cu -3.66 0.63 -0.51; Cu 2.36 0.63 -3.00; Cu -0.63 -2.36 -3.00; N -2.10 2.10 2.63; Al 3.80 -0.94 0.71; Al 0.93 -3.80 0.71; Al 0.35 -0.36 -4.21; Al -2.71 2.71 -1.93; Ti 2.33 -2.33 2.78; Al 3.98 2.01 0.70; Ti -0.61 3.59 2.75; Ti -3.59 0.61 2.75; Al 3.31 2.69 -1.88; Cu -3.64 0.64 -3.01; Cu -0.64 3.64 -3.01; N 3.88 -0.89 2.67; N 0.89 -3.88 2.67; Al -1.58 1.58 -4.25; Al 4.41 -0.30 -1.89; Al 0.30 -4.41 -1.89; N -0.61 0.61 4.79; Ti 0.88 -0.88 4.84; Ti 2.41 3.59 2.79; Al -4.57 -1.43 -1.88; N 3.89 2.11 2.67; Al -2.67 -1.42 -4.26; Al 1.43 2.67 -4.26; Ti -2.13 -0.89 4.77; Ti 0.89 2.13 4.77; Al 0.71 5.29 0.70; N -0.61 -2.39 4.81; N 2.39 0.61 4.81; Al 1.41 -3.33 -4.23; Al 3.33 -1.41 -4.23; Ti -2.11 2.11 4.77; N 0.87 5.12 2.66; N 2.40 -2.40 4.81; Cu -0.62 -2.38 -5.43; Cu 2.38 0.62 -5.43; N -3.61 0.61 4.81; N -0.61 3.61 4.81; Ti 5.36 0.63 2.78; Ti 0.89 -3.90 4.79; Ti 3.90 -0.89 4.79; Al -1.59 -4.41 -4.22; N -3.61 -2.39 4.83; Ti -2.11 -3.89 4.79; Cu -3.62 0.63 -5.43; Cu -0.62 3.62 -5.43; Al -1.57 -0.34 -6.65; Al 0.34 1.58 -6.65; Al 1.41 -1.41 -6.64; Ti -0.60 0.61 6.92; Ti -5.12 -0.88 4.78; N 0.89 -0.89 6.97; Al -5.67 -0.33 -4.24; N -0.61 -5.39 4.82; N -2.11 -0.88 6.95; N 0.89 2.11 6.95; Ti -0.61 -2.38 6.92; Ti 2.39 0.61 6.92; N -2.11 2.11 6.95; Al -2.66 2.66 -6.66; Ti 2.39 -2.39 6.92; Ti -3.60 0.61 6.92; Ti -0.61 3.60 6.92; Al -2.65 -3.35 -6.66; Al 4.42 -0.35 -6.65; Al 0.35 -4.41 -6.65; N 0.89 -3.89 6.96; N 3.89 -0.89 6.96; Ti -3.60 -2.39 6.92; Al -4.59 -1.41 -6.65; Cu -0.61 -2.38 -7.84; Cu 2.39 0.62 -7.84; N -2.11 -3.89 6.96; Cu -3.61 0.62 -7.84; Cu -0.61 3.62 -7.84; N -5.11 -0.89 6.95; Ti -0.61 -5.38 6.92; N -0.61 0.61 9.00; Al 0.34 -0.34 -9.06; Ti 0.90 -0.89 9.03; Ti -2.10 -0.88 9.03; Ti 0.88 2.11 9.03; Al -1.57 1.58 -9.06; N -0.61 -2.39 9.02; N 2.39 0.61 9.02; Ti -2.12 2.12 9.03; Al 1.43 2.66 -9.06; Al -2.65 -1.42 -9.06; N 2.39 -2.39 9.00; N -3.61 0.61 9.02; N -0.61 3.61 9.02; Al 1.43 -3.35 -9.05; Al 3.35 -1.42 -9.05; Ti 0.88 -3.90 9.03; Ti 3.90 -0.88 9.03; N -3.61 -2.39 9.00; Ti -2.12 -3.88 9.03; Al -1.57 -4.42 -9.05; Ti -5.10 -0.90 9.03; N -0.61 -5.39 9.00; Cu -0.61 -2.38 -10.24; Cu 2.39 0.62 -10.25; Al -5.65 -0.34 -9.06; Cu -3.61 0.62 -10.25; Cu -0.61 3.62 -10.25; Cu -0.61 -2.39 10.93; Cu 2.39 0.61 10.93; Cu -3.61 0.61 10.93; Cu -0.61 3.61 10.93; Al -1.60 -0.38 -11.46; Al 0.39 1.61 -11.46; Al 1.40 -1.39 -11.46; Al -2.61 2.62 -11.46; Al -2.61 -3.38 -11.46; Al 0.39 -4.39 -11.46; Al 4.40 -0.38 -11.46; Al -4.60 -1.39 -11.46"}, "run_times": ["relaxations with the learned potential PET-MAD, which propose the guest's sites, 3 runs (96 to 136 atoms): 99 to 107 s each on 16 vCPUs (AMD EPYC).", "r²SCAN relaxation, 12 runs (96 to 136 atoms): 94 to 1,207 s each on 8 vCPUs (AMD EPYC, Intel Xeon).", "r²SCAN single point, with a search for lower electronic states, in the DFT code, 2 runs (96 atoms): 359 to 673 s each on 8 vCPUs (AMD EPYC, Intel Xeon).", "PBEsol stresses of the perfect crystal, for its lattice, in the DFT code (6 atoms): 51 s on 16 vCPUs (AMD EPYC).", "PBEsol single point, with a search for lower electronic states, in the DFT code, 2 runs (96 atoms): 158 to 186 s each on 8 vCPUs (AMD EPYC, Intel Xeon).", "RPBE stresses of the perfect crystal, for its lattice, in the DFT code (6 atoms): 49 s on 16 vCPUs (AMD EPYC).", "RPBE single point, with a search for lower electronic states, in the DFT code, 2 runs (96 atoms): 235 to 246 s each on 8 vCPUs (AMD EPYC).", "r²SCAN single point, with a search for lower electronic states, in the DFT code, 2 runs (136 atoms): 794 to 836 s each on 16 vCPUs (AMD EPYC, Intel Xeon).", "PBEsol single point, with a search for lower electronic states, in the DFT code, 3 runs (136 atoms): 28 to 30 s each on one H100.", "PBEsol single point, with a search for lower electronic states, in the DFT code (136 atoms): 371 s on 16 vCPUs (AMD EPYC).", "RPBE single point, with a search for lower electronic states, in the DFT code, 3 runs (136 atoms): 23 to 27 s each on one H100.", "RPBE single point, with a search for lower electronic states, in the DFT code (136 atoms): 401 s on 16 vCPUs (AMD EPYC).", "r²SCAN single point, with a search for lower electronic states, in the DFT code (136 atoms): 48 s on one H200.", "r²SCAN single point, with a search for lower electronic states, in the DFT code, 2 runs (136 atoms): 51 to 61 s each on one H100.", "PBEsol single point, with a search for lower electronic states, in the DFT code (136 atoms): 27 s on one H200.", "RPBE single point, with a search for lower electronic states, in the DFT code (136 atoms): 24 s on one H200."]}